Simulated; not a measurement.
{"formula": "SrTi(AsO4)2", "space_group": "C2/m", "property": "spin–orbit splittings at the band edges", "method": {"name": "r²SCAN with spin–orbit coupling", "program": "dft", "known_error": "In our tests on 11 semiconductors with no atom heavier than tellurium, r²SCAN's split-off energies were typically 5% under the measured ones (in Carrier and Wei, arXiv:cond-mat/0403409), while its gaps are usually too narrow, and its spin splittings have had only one test against measurement (Sakano et al., arXiv:1205.3005)."}, "notes": ["The bands, and so the gap, were made self-consistent with spin–orbit coupling, with no atom moved.", "The crystal has an inversion, which with time reversal keeps every level twofold, so no band's spins are split.", "Coordinates of k are in the reciprocal axes of the conventional cell.", "The remaining notes are on the crystal's structure and ground state.", "The gap in r²SCAN is typically 20 to 30% too narrow, by our tests."], "structure": {"cell": {"a": 8.224, "b": 5.46, "c": 7.42, "beta": 93.28}, "sites": [["Sr", "2a", 0, 0, 0], ["Ti", "2c", 0, 0, 0.5], ["As", "4i", 0.3685, 0, 0.7166], ["O", "4i", 0.2293, 0, 0.5413], ["O", "4i", 0.3013, 0, 0.9222], ["O", "8j", 0.0136, 0.2463, 0.3058]], "relaxed_in": "r²SCAN", "starting_structure": "a calculated one, made by putting other elements into a structure from the Materials Project or the Crystallography Open Database and relaxing it with the learned potential PET-OMat"}, "values": {"r²SCAN_gap_without_the_coupling_eV": 2.85, "r²SCAN_gap_with_the_coupling_eV": 2.85, "valence_top_at": "zone-boundary point k = (1, 0, 0)", "conduction_bottom_at": "zone-boundary point k = (1, 0, −0.5)", "valence_spin_splitting_meV": 0, "valence_spin_splitting_coefficient_α_eV_Å": 0, "conduction_spin_splitting_meV": 0, "conduction_spin_splitting_coefficient_α_eV_Å": 0}, "ground_state": {"method": "r²SCAN", "program": "dft", "energy_above_hull_meV_per_atom": 14, "magnetic_order": "none"}, "notes_on_the_results": {"notes": ["Without the coupling, neither edge is a threefold level that lies clear of the other bands, so no split-off energy is given."]}, "run_times": {"this_property": ["r²SCAN+SOC single point with band energies (12 atoms, 63 k-points, with a search for the band edges): 2.8 min on 16 vCPUs (Intel Xeon)."]}}